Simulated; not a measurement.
{"formula": "BN", "crystal": "cubic BN", "space_group": "F-43m", "property": "how much a point defect lowers the lattice thermal conductivity", "of": {"defect": "Ti between the atoms", "charge": 0, "unpaired_electrons": 0, "masses_amu": {"Ti": 47.9}, "1e20_per_cm3_as_percent_of_the_atoms": 0.059}, "series": ["Defects between the atoms in cubic BN, at a charge of 0, as scatterers of heat", "Ti between the atoms in cubic BN, at each charge, as a scatterer of heat", "Ti between the atoms in different crystals, at a charge of 0, as a scatterer of heat"], "method": {"programs": "VASP 6.6.1 for the forces, phono3py 4.13 for three-phonon scattering and the Boltzmann equation, FourPhonon 1.3 for four-phonon scattering, and our own scripts for the sum over the three lowest branches, isotope scattering (by Tamura's formula), relaxations, force constants and T-matrix", "steps": ["The defect's spin and starting structure were taken from a separate search of ours in VASP, among several structures. ", "It was relaxed in r²SCAN in supercells of 64 and 216 sites, and from r²SCAN's structure in HSE06 and in PBEsol in 64, each at that method's own lattice constants. Since one k-point can distort a defect in the small supercell, r²SCAN relaxed it there with 4 symmetric ones, and the force that one alone then leaves was taken out of the other two methods' relaxations. Its distances and stretching constants are given for the large supercell in r²SCAN, and for the small one in the other two.", "In each of those, force constants were calculated for the guest and its first neighbours, and for any far-moved or spin-bearing atoms and their neighbours, by moves of ±0.02 Å, with symmetry used for equivalent atoms. HSE06 and PBEsol take the change from the small supercell to the large one from r²SCAN. Further out, to about 7 Å, the change in the force constants comes from the defect's strain and the pure crystal's third-order constants.", "Each phonon's rate of scattering is the T-matrix's, which holds to all orders for one defect in an endless crystal (after Mingo and others, 2010). It's averaged over the defect's orientations, multiplied by the concentration, and added to the phonon's other rates. A rate that is given for a frequency is a weighted mean over the phonons within about 12% of it, each scaled to it as the fourth power (or within about 20% and as the square, for the pure crystal's). So near a sharp resonance it can be far from the rate at that very frequency. Mass and bonds interfere, so their separate parts don't add up to the whole. A resonance here is a frequency at which one scattering channel's phase shift rises through an odd multiple of π/2, where that channel scatters as strongly as it can. It may be sharp or very broad, and is counted only if the shift goes on by at least 0.1π before it falls back. The shifts are found with the crystal's spectrum smoothed over about 0.2% of its highest frequency, so a resonance that needs a sharper feature of that spectrum, such as a flat band's edge, isn't counted. In 200 tests on coarser grids of frequencies and wavevectors, 96% gave the same result within 3%. In the others the lowest resonance moved by up to 60%, or was found on only one grid.", "The pure crystal was relaxed in each method, at 0 K and with no thermal expansion. HSE06's was relaxed in r²SCAN with the hybrid's change in the forces and stress added, as found in a supercell of 64 atoms.", "Its harmonic force constants come from moving each atom by ±0.02 Å, in r²SCAN in a supercell of 216 atoms. HSE06's and PBEsol's are those, plus the method's own difference from r²SCAN in 64 atoms. Each supercell has one k-point, away from Γ, and a cutoff of 420 eV. The dipoles' long-range part has VASP's Born charges in PBEsol, and the electronic permittivity in r²SCAN from our DFT code. It's multiplied by 0.97 in HSE06 and 0.83 in PBEsol, as fitted to their distant force constants.", "Its third- and fourth-order constants were fitted to the forces in small, randomly shaken supercells, in r²SCAN and in PBEsol. HSE06 has no fit of its own. It takes r²SCAN's, with the third order multiplied by 1.06, the ratio of the two methods' cubic forces in one shaken supercell.", "The conductivity is the lattice's alone, with three-phonon, four-phonon and natural isotope scattering, and is a mean over directions unless one is named. Relaxation times were summed over a mesh of 29,791 wavevectors, except in the three lowest branches, which our own script summed over 6,000 distinct ones that crowd towards Γ. There the three- and four-phonon rates are interpolated, with the three-phonon ones near Γ calculated on meshes two and four times as fine. For longer waves than were calculated, both are taken to fall as the square of the frequency. What the full solution of the Boltzmann equation adds to the relaxation times' result was taken from a mesh of 9,261 wavevectors, and the tunnelling between branches was added."], "known_error": "This method missed our pass mark against measurements at 300 K. For 11 impurities that give few free carriers, r²SCAN's added thermal resistivity is typically off by a factor of 1.6, either way, where the mark was 1.5. The worst three are off by 2.5 to 3, and the conductivity itself typically by 22%. Of 21 pairs of their samples that differ clearly, 15 are in the right order. A twelfth impurity gave no result. No interstitial is in that check. The change in the force constants is cut off beyond the nearest atoms, in every method alike. Against r²SCAN's own forces for a frozen sound wave, on ten dopants, that put the bonds' part of the scattering off by about 10% in the middle of the acoustic band, and by a typical factor of 1.5 (2.7 at worst) at the lowest frequencies tested, either way. Against published calculations of 12 defects, r²SCAN's added resistivity is within 40% for nine. For three shallow dopants it's about two to four times smaller than theirs, which we haven't explained."}, "structure": {"host": {"sites_in_r²SCAN": [["B", "4a", 0.0, 0.0, 0.0], ["N", "4c", 0.25, 0.25, 0.25]], "starting_structure": "a measured one from the Crystallography Open Database"}, "the_guest's_place_in_r²SCAN_as_fractions_of_the_cell": [0.272, 0.271, 0.772], "nearby_atoms_in_r²SCAN_in_Å_from_the_guest_with_x_along_a_and_y_in_the_plane_of_a_and_b": [["Ti", 0.0, 0.0, 0.0], ["B", -1.27, -1.27, 0.61], ["B", -1.27, 0.61, -1.28], ["B", 0.61, -1.27, -1.28], ["B", 1.11, 1.11, 1.11], ["N", 0.14, 0.14, 1.92], ["N", 0.14, 1.92, 0.14], ["N", 1.92, 0.14, 0.14], ["N", -2.05, -0.19, -0.19], ["N", -0.19, -2.05, -0.19], ["N", -0.19, -0.19, -2.05]]}, "notes": {"on all the methods": ["These values are for this defect alone, spread at random, with no clusters or precipitates. The higher concentrations may be far more than the crystal can dissolve.", "Spin–orbit coupling is left out.", "In r²SCAN, the added resistivity at 1e20 per cm³ changes by 2% without the finest mesh of wavevectors, by relaxation times.", "In the small supercell, one k-point leaves a force of up to 0.13 eV/Å in r²SCAN on the structure that was relaxed with several. So the defect feels its periodic images strongly there, and the other methods' differences from r²SCAN are less sure.", "The pure crystal's own force constants and scattering rates were calculated once beforehand, in 86 core-hours, which the runs below leave out."]}, "run_times": ["r²SCAN relaxation in VASP (65 atoms): 250 s on 32 vCPUs (AMD EPYC).", "r²SCAN relaxation in VASP, 2 runs (65 to 217 atoms): 50 to 1,387 s each on 16 vCPUs (AMD EPYC, Intel Xeon).", "r²SCAN force constants in VASP, 5 runs (65 to 217 atoms): 1,134 to 2,698 s each on 16 vCPUs (AMD EPYC, Intel Xeon).", "the change in the force constants, and the supercell's stability, 4 runs: 2 to 3 s each on 4 vCPUs (AMD EPYC).", "the T-matrix, and the Boltzmann equation in phono3py, 3 runs: 296 to 336 s each on 16 vCPUs (AMD EPYC, Intel Xeon).", "the scattering's phase shifts, for any resonances, 3 runs: 58 to 61 s each on 16 vCPUs (AMD EPYC).", "HSE06 relaxation in VASP (65 atoms): 222 s on 16 vCPUs (AMD EPYC).", "HSE06 force constants in VASP (65 atoms): 2,969 s on 16 vCPUs (AMD EPYC).", "PBEsol relaxation in VASP (65 atoms): 47 s on 16 vCPUs (AMD EPYC).", "PBEsol force constants in VASP (65 atoms): 351 s on 16 vCPUs (Intel Xeon)."]}